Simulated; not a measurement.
{"formula": "YTiO3", "space_group": "Pnma", "property": "the optical frequencies, with the atoms that move in each", "method": {"name": "lattice dynamics at Γ, starting from the crystal as relaxed in MS2", "program": "VASP 6.6.1", "run_in": "MS2", "as_run": ["VASP calculated the vibrations at Γ from displacements in MS2, for the relaxed crystal, in its magnetic order."], "in_general": "The harmonic frequencies at the zone centre of the primitive cell are calculated in the ground state's own method and magnetic order, for a metal or an insulator. They leave out the longitudinal shift, anharmonicity and the rest of the zone, so they can't show that a crystal is stable. Against 15 or more crystals' measurements, r²SCAN's and HSE06's highest frequency was typically 2 or 3% off, more if soft. Our DFT code gives the force constants, or VASP the forces on displaced atoms, from which our own scripts take them. The scripts impose the crystal's symmetry and the acoustic sum rule, and find the modes."}, "notes": ["VASP calculated the vibrations at Γ from displacements in MS2, for the relaxed crystal, in its magnetic order."], "structure": {"cell": {"a": 5.707, "b": 7.589, "c": 5.309}, "sites": [["Y", "4c", 0.0748, 0.25, 0.4765], ["Ti", "4a", 0, 0, 0], ["O", "4c", 0.4564, 0.25, 0.6237], ["O", "8d", 0.1914, 0.5576, 0.6905]], "relaxed_in": "MS2", "starting_structure": "a measured one from the Crystallography Open Database"}, "values": {"lowest_optical_vibration_at_Γ_in_cm⁻¹": 108, "highest_vibration_at_Γ_without_the_longitudinal_shift_in_cm⁻¹": 622}, "notes_on_the_results": {"notes": ["Optical vibrations at Γ in cm⁻¹, each with the element that has the largest share of its kinetic energy: 108 (77% Y), 134 (74% Y), 138 (92% Y), 143 (92% Y), 147 (74% Y), 152 (93% Y), 163 (79% Y), 165 (88% Y), 170 (49% O), 179 (42% Ti), 196 (72% Ti), 202 (45% Y), 211 (96% Y), 223 (89% Ti), 230 (45% Y), 255 (86% O), 262 (64% Ti), 271 (86% O), 278 (64% O), 297 (90% O), 299 (95% O), 302 (96% O), 304 (77% Ti), 306 (100% O), 307 (98% O), 322 (93% O), 322 (69% O), 323 (60% Ti), 333 (93% Ti), 336 (72% O), 351 (45% Ti), 352 (53% Ti), 363 (82% O), 367 (53% Ti), 369 (56% Ti), 387 (98% O), 404 (98% O), 408 (73% O), 416 (74% Ti), 438 (100% O), 440 (79% O), 446 (99% O), 473 (99% O), 482 (89% O), 486 (97% O), 494 (89% O), 499 (97% O), 506 (86% O), 510 (100% O), 510 (99% O), 521 (91% O), 524 (95% O), 531 (89% O), 541 (78% O), 562 (100% O), 586 (100% O), 622 (97% O). In a polar crystal these are the transverse frequencies.", "Each element's frequency in cm⁻¹, if one of its atoms moved in every primitive cell, all in step, with the other atoms held, as a root mean square over sites and directions: Y 187, Ti 316 and O 416. The root mean square of all the frequencies at Γ, with the three acoustic ones as zero, is 361 cm⁻¹."]}, "run_times": {"this_calculation": ["VASP, MS2 forces in one displaced cell for Γ phonons, 20 runs (20 atoms, 180 k-points, spin-polarised): 26 to 94 min each on 16 vCPUs, summing to 15 h."]}}